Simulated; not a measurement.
{"material": "amorphous SiO₂/largely crystalline HfO₂ with an oxide layer of Ra, at 3.6×10¹⁴ cations/cm²", "family": "thinner and thicker dipole layers between amorphous silica and largely crystalline hafnia", "design": {"dopant": "Ra", "codopant": null, "share": 50, "cations": 4}, "added_cations_1e14_per_cm2": {"Ra": 3.63}, "method": "Learned potentials made this structure. NEP89 quenched the two films, and PET-MAD relaxed them, and then, with every mass set to 25 u, melted the middle of the stack at 5000 K, held it at 3200 K for 4.5 ps, cooled it to 1400 K in 9 ps and then to 100 K, and relaxed it. r²SCAN at 500 eV (PAW, Γ point, dipole correction) then relaxed it for up to 12 steps, towards 0.12 eV/Å. Atoms tagged 0 stayed where the potentials put them, and those tagged 2 moved as one body. The undoped stacks' and crystalline oxides' values were calculated beforehand in the DFT code, with the same PAW files. A threshold shift is the vacuum step of a blank, which is the same stack with a layer of HfO₂, less this stack's. The blank's layer has as many cations as this one. What HSE06 adds to the blank is taken from a blank with eight. No cell was tested for whether bonds still join the silica to the hafnia.", "check_against_measurements": "At this dose the method failed its check. With La, Al and Y, mean shifts from the blank were 0.165 V off, where predicting no shift gives 0.166, though the three came out in the measured order. From the stack with no layer, which wasn't the check's zero, they were 0.05 V off. The measured values were interpolated or scaled from other doses, and the other elements and quantities are unchecked at this one. No measured shift was compared for Ra.", "limits": "There is no silicon channel, gate metal or fixed charge, and the layer was put at the interface by hand. The potentials have no explicit long-range electrostatics. PET-MAD's energies favour large dipoles more than r²SCAN's do, so it probably exaggerates differences between layers. The slab's free faces can set its gap. The melt's height is fixed by an assumed volume for each oxide, which the added thickness mostly repeats.", "note": "This is one small glass. Its step scatters from glass to glass by 0.6 to 1.2 V, depending on the layer, so only the mean of many is a prediction. A state's shares are as the DFT code divides it among the atoms, and another division would give other shares.", "zero_of_the_shifts": "The blank only adds HfO₂ to HfO₂, which should shift nothing, yet its vacuum step lies 0.21 ± 0.05 V from that of the stack with no layer, for an unknown cause. So the zero of these shifts is unsure by about that much, and those from the blank were mostly more negative than the measured ones.", "threshold_shift_of_all_cells_V": {"mean": -0.875, "standard_error": 0.082, "cells": 128, "mean_from_the_stack_with_no_layer": -0.662}, "r2SCAN": {"vacuum_step_hafnia_less_silica_eV": -0.877, "slab_gap_eV": 3.855, "highest_filled_state_shares": {"O": 0.94, "Si": 0.0, "Hf": 0.05, "Ra": 0.0}, "lowest_empty_state_shares": {"O": 0.47, "Si": 0.0, "Hf": 0.52, "Ra": 0.02}, "threshold_shift_V": -0.633, "largest_force_left_eV_per_angstrom": 0.075, "dopants": {"Ra": {"effective_coordination_number": 5.71, "oxygen_bond_angstrom": 2.777, "share_of_its_oxygens_on_Si": 0.23, "share_of_its_oxygens_on_Hf": 0.95}}, "Si_O_Si_bridges": 44, "oxygens_on_one_Si": 8, "O_O_bonds": 0}, "structure_from_the_learned_potentials": {"cell_angstrom": [10.5, 10.5, 28.0], "elements": "O O O O O O Si O Si Si Si O O O O O Si Si Si O O O O O O Si Si Si O O O Si O O O O Si O O O O Si O O O O Si Si O O Si Si O O Si O O O O O Si Si Si Si O O O Si O O O Si O O Hf O O Hf O Hf O O O Hf O Hf O O O O Hf O Hf Hf Hf Hf O O O O O O Hf O O O Hf O Hf O O O O Hf O O Hf Hf O O O Hf O O Hf O Hf O O O Hf Hf O O O Hf Hf O O O O Hf O O Ra O Ra Ra Ra O O O", "tags": "10111001101101000101001001100010000101111001000010001111001111100101010121112212222122111221211121121122211112112222121221122112211122122111222111111111", "positions_angstrom": [[7.922, 2.502, 9.839], [5.072, 6.774, 6.321], [5.304, 6.429, 9.976], [7.766, 4.889, 10.988], [1.729, 5.972, 12.267], [7.881, 7.636, 5.984], [1.552, 8.604, 6.327], [4.913, 8.901, 9.962], [4.638, 5.076, 9.405], [4.148, 9.952, 6.159], [7.601, 9.711, 10.954], [3.917, 4.402, 10.727], [2.979, 3.093, 6.229], [4.043, 2.734, 13.051], [3.766, 5.393, 8.051], [9.77, 1.144, 8.416], [4.413, 2.364, 6.46], [2.393, 10.096, 13.174], [8.202, 1.289, 8.82], [5.957, 4.141, 9.104], [1.189, 4.68, 7.81], [5.832, 3.13, 6.152], [0.99, 0.152, 12.491], [2.469, 7.542, 7.191], [9.342, 5.638, 5.263], [0.896, 6.864, 11.246], [4.706, 10.108, 11.004], [9.357, 4.074, 5.71], [6.7, 7.83, 8.176], [0.802, 9.751, 7.19], [1.148, 6.655, 9.656], [0.252, 5.694, 8.671], [4.373, 0.968, 5.612], [9.897, 6.681, 7.671], [2.63, 5.498, 5.728], [7.275, 8.143, 10.697], [3.447, 0.871, 8.613], [9.806, 4.291, 12.61], [0.507, 10.026, 9.866], [6.233, 10.363, 11.653], [9.793, 6.565, 11.556], [7.42, 2.819, 6.432], [1.883, 1.278, 8.43], [6.049, 3.195, 11.586], [0.444, 3.66, 5.622], [4.423, 2.023, 8.048], [1.805, 4.212, 6.354], [0.62, 0.262, 8.43], [9.047, 9.846, 11.727], [3.784, 10.035, 7.752], [9.432, 7.019, 6.131], [6.34, 7.835, 6.598], [3.674, 9.822, 12.198], [9.975, 4.722, 9.74], [6.058, 7.796, 9.662], [2.826, 9.386, 16.673], [8.34, 2.939, 5.024], [7.462, 1.465, 7.365], [2.442, 2.961, 17.919], [3.952, 0.758, 10.152], [4.652, 3.882, 12.121], [9.355, 5.032, 11.222], [3.622, 8.892, 15.341], [3.541, 6.37, 6.776], [8.438, 3.956, 7.108], [7.717, 10.42, 9.509], [2.795, 9.296, 5.454], [6.928, 3.673, 10.313], [5.598, 9.187, 6.034], [0.989, 8.398, 11.69], [0.24, 7.899, 5.587], [0.171, 9.751, 11.407], [7.698, 3.06, 20.958], [3.855, 5.004, 19.148], [2.362, 6.344, 18.885], [4.21, 7.383, 15.48], [7.698, 10.061, 20.959], [3.86, 1.306, 21.455], [1.497, 6.326, 17.059], [1.194, 6.555, 22.55], [7.742, 1.308, 22.915], [10.226, 6.557, 21.156], [10.225, 3.057, 21.158], [8.108, 2.89, 18.57], [2.489, 4.806, 22.926], [1.194, 3.055, 22.551], [10.137, 4.538, 15.455], [4.88, 4.725, 16.452], [10.026, 9.81, 16.647], [7.741, 4.807, 22.913], [6.449, 3.054, 22.545], [8.895, 8.576, 19.362], [9.112, 4.806, 21.443], [2.745, 9.837, 18.651], [0.542, 5.511, 13.897], [9.899, 10.087, 18.644], [0.048, 1.306, 22.971], [0.936, 4.882, 19.102], [6.688, 1.577, 14.558], [5.302, 1.305, 22.976], [7.948, 4.217, 17.076], [5.905, 9.321, 17.974], [1.195, 10.054, 22.551], [0.048, 4.807, 22.972], [2.448, 6.559, 20.969], [7.851, 0.698, 18.015], [0.937, 2.751, 19.2], [8.865, 4.677, 19.326], [4.385, 3.279, 17.81], [10.224, 10.055, 21.16], [10.158, 2.975, 17.657], [6.099, 2.476, 18.599], [4.972, 10.055, 21.163], [6.448, 6.554, 22.544], [2.489, 1.309, 22.928], [5.301, 8.304, 22.976], [4.727, 1.402, 14.451], [9.112, 1.306, 21.443], [3.6, 8.098, 19.319], [2.447, 3.06, 20.968], [7.699, 6.559, 20.958], [9.982, 5.067, 17.481], [9.307, 6.936, 17.089], [2.489, 8.308, 22.925], [3.861, 8.305, 21.454], [1.04, 8.591, 18.545], [3.985, 5.507, 14.906], [5.302, 4.805, 22.976], [7.741, 8.307, 22.913], [4.133, 0.878, 19.211], [6.186, 0.269, 19.112], [0.392, 7.954, 16.482], [0.047, 8.304, 22.973], [4.973, 3.055, 21.163], [4.246, 2.141, 16.152], [6.449, 10.054, 22.545], [9.112, 8.305, 21.443], [0.118, 7.267, 14.63], [9.538, 1.514, 19.487], [2.226, 4.751, 14.687], [4.973, 6.554, 21.162], [3.86, 4.805, 21.455], [2.447, 10.062, 20.969], [4.851, 9.872, 14.933], [7.643, 3.975, 14.511], [4.977, 5.095, 13.211], [7.467, 9.888, 15.648], [6.76, 6.777, 18.51], [1.244, 2.188, 15.628], [1.262, 0.726, 18.717], [2.743, 0.802, 14.15], [2.435, 8.802, 14.181]]}, "structure_after_r2SCAN": {"cell_angstrom": [10.5, 10.5, 28.0], "elements": "O O O O O O Si O Si Si Si O O O O O Si Si Si O O O O O O Si Si Si O O O Si O O O O Si O O O O Si O O O O Si Si O O Si Si O O Si O O O O O Si Si Si Si O O O Si O O O Si O O Hf O O Hf O Hf O O O Hf O Hf O O O O Hf O Hf Hf Hf Hf O O O O O O Hf O O O Hf O Hf O O O O Hf O O Hf Hf O O O Hf O O Hf O Hf O O O Hf Hf O O O Hf Hf O O O O Hf O O Ra O Ra Ra Ra O O O", "tags": "10111001101101000101001001100010000101111001000010001111001111100101010121112212222122111221211121121122211112112222121221122112211122122111222111111111", "positions_angstrom": [[7.909, 2.506, 9.826], [5.072, 6.774, 6.321], [5.291, 6.396, 9.961], [7.682, 4.981, 10.792], [1.546, 5.882, 12.267], [7.881, 7.636, 5.984], [1.552, 8.604, 6.327], [4.868, 8.868, 9.942], [4.609, 5.046, 9.408], [4.148, 9.952, 6.159], [7.548, 9.702, 10.913], [3.893, 4.366, 10.721], [2.979, 3.093, 6.229], [4.061, 2.568, 12.936], [3.766, 5.393, 8.051], [9.77, 1.144, 8.416], [4.413, 2.364, 6.46], [2.262, 10.098, 13.056], [8.202, 1.289, 8.82], [5.892, 4.087, 9.052], [1.189, 4.68, 7.81], [5.832, 3.13, 6.152], [0.908, 0.186, 12.317], [2.469, 7.542, 7.191], [9.342, 5.638, 5.263], [0.811, 6.835, 11.238], [4.662, 10.078, 10.99], [9.357, 4.074, 5.71], [6.7, 7.83, 8.176], [0.802, 9.751, 7.19], [1.158, 6.634, 9.653], [0.252, 5.694, 8.671], [4.373, 0.968, 5.612], [9.897, 6.681, 7.671], [2.63, 5.498, 5.728], [7.229, 8.13, 10.686], [3.447, 0.871, 8.613], [9.62, 4.315, 12.493], [0.463, 9.924, 9.785], [6.187, 10.346, 11.607], [9.677, 6.625, 11.37], [7.42, 2.819, 6.432], [1.883, 1.278, 8.43], [6.072, 3.23, 11.572], [0.444, 3.66, 5.622], [4.423, 2.023, 8.048], [1.805, 4.212, 6.354], [0.62, 0.262, 8.43], [8.993, 9.83, 11.66], [3.784, 10.035, 7.752], [9.432, 7.019, 6.131], [6.34, 7.835, 6.598], [3.609, 9.795, 12.163], [9.956, 4.697, 9.686], [6.024, 7.772, 9.655], [2.345, 9.163, 16.594], [8.34, 2.939, 5.024], [7.462, 1.465, 7.365], [2.009, 2.684, 17.915], [3.94, 0.748, 10.142], [4.617, 3.806, 12.111], [9.255, 5.083, 11.114], [3.229, 8.759, 15.285], [3.541, 6.37, 6.776], [8.438, 3.956, 7.108], [7.68, 10.418, 9.47], [2.795, 9.296, 5.454], [6.893, 3.68, 10.257], [5.598, 9.187, 6.034], [0.927, 8.371, 11.668], [0.24, 7.899, 5.587], [0.101, 9.703, 11.328], [7.17, 2.79, 20.884], [3.349, 4.755, 19.128], [1.861, 6.11, 18.82], [3.788, 7.234, 15.353], [7.169, 9.791, 20.885], [3.331, 1.036, 21.382], [1.086, 6.089, 16.98], [0.666, 6.285, 22.477], [7.213, 1.038, 22.842], [9.698, 6.287, 21.083], [9.697, 2.787, 21.085], [7.643, 2.613, 18.418], [1.96, 4.536, 22.853], [0.666, 2.785, 22.477], [9.871, 4.301, 15.35], [4.515, 4.663, 16.585], [9.589, 9.563, 16.593], [7.213, 4.538, 22.84], [5.92, 2.785, 22.471], [8.413, 8.307, 19.287], [8.583, 4.536, 21.369], [2.262, 9.59, 18.59], [0.375, 5.322, 13.899], [9.402, 9.842, 18.583], [-0.48, 1.036, 22.898], [0.435, 4.629, 19.001], [6.448, 1.298, 14.608], [4.773, 1.035, 22.903], [7.568, 3.94, 16.918], [5.377, 9.05, 17.954], [0.666, 9.785, 22.478], [-0.481, 4.537, 22.899], [1.919, 6.289, 20.896], [7.385, 0.386, 17.96], [0.46, 2.498, 19.129], [8.351, 4.38, 19.233], [3.935, 3.102, 17.805], [9.696, 9.785, 21.086], [9.716, 2.693, 17.563], [5.635, 2.211, 18.498], [4.444, 9.786, 21.09], [5.92, 6.285, 22.471], [1.96, 1.039, 22.854], [4.773, 8.035, 22.902], [4.495, 1.274, 14.471], [8.583, 1.036, 21.37], [3.09, 7.846, 19.265], [1.918, 2.79, 20.894], [7.17, 6.29, 20.884], [9.521, 4.776, 17.346], [8.856, 6.663, 16.93], [1.961, 8.038, 22.851], [3.332, 8.035, 21.38], [0.573, 8.311, 18.484], [3.758, 5.322, 14.922], [4.773, 4.536, 22.902], [7.212, 8.037, 22.839], [3.638, 0.614, 19.155], [5.707, -0.007, 19.053], [-0.038, 7.714, 16.459], [-0.481, 8.034, 22.899], [4.444, 2.786, 21.09], [3.865, 2.136, 16.062], [5.92, 9.784, 22.472], [8.584, 8.036, 21.369], [-0.067, 7.088, 14.561], [9.033, 1.263, 19.417], [2.045, 4.517, 14.646], [4.444, 6.285, 21.088], [3.331, 4.535, 21.381], [1.918, 9.792, 20.895], [4.472, 9.761, 15.022], [7.435, 3.669, 14.283], [4.876, 4.967, 13.262], [7.044, 9.486, 15.664], [6.319, 6.447, 18.418], [0.895, 1.88, 15.631], [0.766, 0.458, 18.66], [2.536, 0.811, 14.033], [2.162, 8.802, 14.029]]}, "run_times": ["melt and quench of 2 cells with the learned potential PET-MAD, 64 runs (152 atoms): 1,861 to 4,522 s each on 4 vCPUs (AMD EPYC, Intel Xeon).", "r²SCAN relaxation, 128 runs (152 atoms): 225 to 1,373 s each on 16 vCPUs (AMD EPYC, Intel Xeon).", "HSE06 single point, 4 runs (152 atoms): 377 to 443 s each on 16 vCPUs (AMD EPYC)."]}